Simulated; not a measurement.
{"formula": "Pb4O2(SO4)(OH)2", "space_group": "P-1", "property": "dielectric response", "method": {"name": "r²SCAN perturbation theory for the field, and r²SCAN+rVV10 finite displacements for the vibrations, at 0 K", "program": "dft", "known_error": "In our tests of r²SCAN on salts of Pb or Bi, without spin–orbit coupling, the static permittivity was typically 17% from the measured one and up to 68% (12 crystals), and no electronic permittivity under 10 was compared with a measurement, but no tested crystal was molecular or hydrogen-bonded."}, "notes": ["Harmonic stretches of bonds to H lie several per cent above the real ones.", "Any group that turns in the real crystal, and would add to the static permittivity, is held here in one orientation.", "The indices and the reflectance, at normal incidence, hold well below the gap and above the vibrations, and the polarisability is by Clausius and Mossotti's relation. A single permittivity is a mean over directions, and the single index and the reflectance follow from the mean electronic permittivity. The principal indices are listed lowest first, and the birefringence is their spread.", "Tensors have x along a and y in the plane of a and b, and a Born tensor is that of the atom at its site's listed position, with a row for each direction of the field. An element's sites are numbered in the structure's order.", "The listed frequencies are harmonic, at Γ and transverse, with each degenerate set given once. Stability away from Γ wasn't calculated.", "The remaining notes are on the crystal's structure and ground state.", "The gap in r²SCAN+rVV10 is typically 20 to 30% too narrow, by our tests."], "values": {"static_permittivity": 15.9, "electronic_permittivity": 4.04, "ionic_permittivity": 11.9, "refractive_index": 2.01, "principal_refractive_indices": [1.941, 2.019, 2.068], "birefringence": 0.127, "reflectance_below_the_gap": 0.113, "electronic_polarisability_Å3_per_formula_unit": 27.3, "static_permittivity_tensor": [[12.7, 1.3, -0.8], [1.3, 23.0, 0.3], [-0.8, 0.3, 12.0]], "electronic_permittivity_tensor": [[4.06, 0.01, -0.06], [0.01, 4.28, 0], [-0.06, 0, 3.78]], "born_charges_e": [{"site": "Pb1", "mean": 2.99, "tensor": [[2.34, 0.16, 0.01], [0.16, 3.08, -0.01], [0.07, -0.05, 3.56]]}, {"site": "Pb2", "mean": 2.84, "tensor": [[2.39, 0.19, -0.15], [0.17, 3.24, 0.04], [-0.15, 0.02, 2.9]]}, {"site": "Pb3", "mean": 2.92, "tensor": [[2.88, -0.22, -0.09], [-0.08, 3.49, -0.11], [-0.18, -0.18, 2.39]]}, {"site": "Pb4", "mean": 2.7, "tensor": [[2.86, 0.15, -0.05], [0.06, 3.11, 0.06], [-0.31, 0.13, 2.12]]}, {"site": "H1", "mean": 0.32, "tensor": [[0.34, 0.02, -0.06], [-0.01, 0.3, -0.03], [-0.07, -0.01, 0.31]]}, {"site": "H2", "mean": 0.47, "tensor": [[0.62, -0.11, -0.07], [-0.2, 0.48, 0.21], [-0.07, 0.13, 0.3]]}, {"site": "S", "mean": 3.98, "tensor": [[4.42, 0.11, -0.04], [-0.1, 3.14, -0.28], [0.29, 0.27, 4.38]]}, {"site": "O1", "mean": -1.71, "tensor": [[-1.48, -0.04, 0.46], [-0.04, -2.44, -0.22], [0.35, -0.18, -1.22]]}, {"site": "O2", "mean": -2.54, "tensor": [[-2.59, -0.08, -0.01], [0, -2.55, 0.38], [0.1, 0.14, -2.5]]}, {"site": "O3", "mean": -2.08, "tensor": [[-2.51, 0.32, -0.56], [0.28, -1.76, 0.38], [-0.72, 0.31, -1.99]]}, {"site": "O4", "mean": -2.5, "tensor": [[-2.31, 0.05, -0.05], [-0.04, -2.74, -0.23], [0.13, -0.04, -2.44]]}, {"site": "O5", "mean": -1.83, "tensor": [[-1.09, -0.07, 0.04], [-0.06, -1.53, -0.46], [-0.02, -0.75, -2.88]]}, {"site": "O6", "mean": -1.78, "tensor": [[-1.48, -0.1, 0.05], [-0.03, -2.25, 0.25], [-0.06, 0.2, -1.63]]}, {"site": "O7", "mean": -1.77, "tensor": [[-1.56, -0.09, -0.18], [0.11, -2.22, -0.1], [-0.08, -0.08, -1.54]]}, {"site": "O8", "mean": -1.99, "tensor": [[-2.84, -0.3, 0.7], [-0.21, -1.37, 0.12], [0.72, 0.09, -1.77]]}], "infrared_active_frequencies_cm-1": [37, 46, 54, 60, 71, 81, 83, 93, 94, 107, 113, 121, 130, 138, 155, 186, 231, 255, 278, 292, 304, 320, 357, 375, 399, 427, 439, 447, 460, 563, 582, 595, 599, 660, 699, 777, 959, 1027, 1083, 1127, 3660, 3765], "permittivity_that_each_adds": [0.6, 0.1, 0.16, 0.22, 2.99, 0.77, 0.26, 1.51, 0.41, 0.7, 0.95, 0.02, 0.05, 0.01, 0.16, 0.21, 0.22, 0.29, 0.52, 0.09, 0.34, 0.01, 0.05, 0.24, 0.21, 0.0, 0.05, 0.11, 0.14, 0.07, 0.04, 0.03, 0.02, 0.04, 0.02, 0.03, 0.01, 0.09, 0.07, 0.05, 0.0, 0.0], "other_optical_frequencies_cm-1": [20, 39, 43, 57, 65, 73, 77, 79, 82, 86, 95, 98, 109, 116, 120, 136, 150, 155, 192, 243, 263, 278, 289, 331, 350, 367, 382, 395, 428, 436, 459, 489, 559, 587, 596, 602, 662, 695, 780, 960, 1023, 1087, 1124, 3659, 3765], "highest_polar_longitudinal_frequency_cm-1": 3766}, "measured": ["Measured: refractive index 2.1 (powder)."], "structure": {"cell": {"a": 6.315, "b": 7.399, "c": 10.263, "alpha": 74.94, "beta": 79.34, "gamma": 87.71}, "sites": [["Pb", "2i", 0.1775, 0.0034, 0.1804], ["Pb", "2i", 0.2305, 0.4896, 0.1768], ["Pb", "2i", 0.2297, 0.6136, 0.5327], ["Pb", "2i", 0.2476, 0.117, 0.5059], ["H", "2i", 0.1339, 0.7127, 0.8367], ["H", "2i", 0.4585, 0.8387, 0.788], ["S", "2i", 0.2956, 0.2329, 0.8258], ["O", "2i", 0.041, 0.7446, 0.7692], ["O", "2i", 0.113, 0.8986, 0.414], ["O", "2i", 0.125, 0.3051, 0.7414], ["O", "2i", 0.1399, 0.4171, 0.407], ["O", "2i", 0.2639, 0.3135, 0.9453], ["O", "2i", 0.2785, 0.0262, 0.8693], ["O", "2i", 0.3998, 0.2025, 0.2475], ["O", "2i", 0.4901, 0.7092, 0.2617]], "relaxed_in": "r²SCAN+rVV10", "starting_structure": "a calculated one from the Materials Project"}, "ground_state": {"method": "r²SCAN+rVV10", "program": "dft", "energy_above_hull_meV_per_atom": 0, "magnetic_order": "none"}, "notes_on_the_results": {"notes": ["Of the 11.9 that the ions add to the mean permittivity, 2.99 comes from the vibration at 71 cm⁻¹ (kinetic energy 57% O, 25% Pb and 18% S) and 1.51 from that at 93 cm⁻¹ (56% O, 31% Pb and 13% S). The lowest vibration that adds 0.1 or more is at 37 cm⁻¹ (91% Pb), and adds 0.60. The polar vibrations' mean frequency, weighted by what each adds and taken over inverse squares, is 82 cm⁻¹.", "The lowest optical vibration's kinetic energy is 89% Pb, and the highest one's 94% H.", "The structure's symmetry forbids piezoelectricity."]}, "run_times": {"this_property": ["r²SCAN+rVV10 finite-difference Γ-point phonons with their ground state (30 atoms, 24 k-points): 13 min on 16 vCPUs (Intel Xeon).", "r²SCAN DFPT permittivity and Born charges with their ground state (30 atoms, 24 k-points, further k-points of its own for the field's response): 56 s on 16 vCPUs (Intel Xeon).", "Together these used 3.6 vCPU-hours."]}}